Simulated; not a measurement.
{"formula": "Ag5In2F12", "space_group": "C2/m", "property": "Bader charges", "method": {"name": "r²SCAN, with Bader's analysis of the density", "program": "our DFT code", "known_error": "In our tests on over 100 crystals, our DFT code's and VASP's mean charges of an element differed by 0.01 e in the median, and by about 0.3 e at most, in perchlorates, where our DFT code's match a calculation with all the electrons."}, "notes": ["Sites are numbered by element in the order of the structure's list, and are given only where an element's atoms differ by 0.05 e or more.", "A Bader charge is not an oxidation state: in a salt it's usually smaller, and in an alloy it also counts how the atoms share the space.", "Our own script averages the atoms' charges, and gives any maximum of the density on a bond between two like atoms of a non-metal or metalloid to those atoms.", "The remaining notes are on the crystal's structure and ground state.", "r²SCAN can choose the wrong magnetic order, or give one to a crystal that really has none."], "caution": "The crystal's structure or ground state is in some doubt; see the notes after the results.", "structure": {"cell": {"a": 12.411, "b": 7.518, "c": 6.513, "beta": 119.65}, "sites": [["Ag", "2a", 0, 0, 0], ["Ag", "4i", 0.2681, 0, 0.5256], ["Ag", "4i", 0.3004, 0, 0.973], ["In", "4h", 0, 0.25, 0.5], ["F", "4i", 0.0927, 0, 0.6935], ["F", "4i", 0.494, 0, 0.6878], ["F", "8j", 0.0798, 0.1879, 0.2745], ["F", "8j", 0.1885, 0.3039, 0.726]], "relaxed_in": "r²SCAN", "starting_structure": "a calculated one from the Alexandria database"}, "values": {"mean_charges_e": {"Ag": 0.88, "In": 2.21, "F": -0.74}, "charges_of_unlike_sites_e": {"Ag1": 1.22, "Ag2": 0.8, "Ag3": 0.79, "F1": -0.76, "F2": -0.76, "F3": -0.7, "F4": -0.75}, "mean_basin_volumes_Å3": {"Ag": 18.6, "In": 10.5, "F": 12.5}}, "ground_state": {"method": "r²SCAN", "program": "our DFT code", "energy_above_hull_meV_per_atom": 57, "magnetic_order": "ferromagnetic", "kind_of_order_is_decided_in_this_method": false}, "notes_on_the_results": {"notes": ["The remaining notes are on the crystal's structure and ground state.", "The magnetic order is undecided, since the lowest states are too close to rank with confidence.", "Without a U, the gap in r²SCAN of a compound with moments on an open d shell can be several times too narrow."]}, "run_times": {"this_property": ["Our DFT code, r²SCAN single point with Bader charges (19 atoms, 144 k-points, spin-polarised): 32 s on 16 vCPUs (AMD EPYC)."]}}